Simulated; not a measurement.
{"material": "amorphous In₄₅Sn₄₀W₁₅ oxide", "nominal_atomic_percent": {"In": 15.38, "O": 65.81, "Sn": 13.68, "W": 5.13}, "how_its_cells_were_made": "The learned potential PET-MAD-S 1.6 cooled 6 melts of about 101 atoms (starting temperature 3500 to 3800 K) at 78 to 84 K/ps, with its pressure corrected to DFT's, to 45% of their starting temperature, and then to 300 K in a few ps. VASP, in r²SCAN+rVV10 without spin, then relaxed each glass's atoms and volume at 0 K. Springs kept the hot anions from pairing. So fast a quench leaves more disorder than a real glass has, and the composition may really crystallise or unmix.", "cell": "Number 6 of 6. One cell's values scatter about the glass's.", "atoms_in_the_cell": {"In": 16, "O": 67, "Sn": 14, "W": 5}, "structure": {"method": "A learned potential's quench, last relaxed in r²SCAN+rVV10 by our DFT code.", "cubic_cell_side_angstrom": 10.96, "positions_angstrom": {"In": [[9.1, 7.12, 10.1], [10.07, 2.07, 0.64], [10.91, 4.38, 5.96], [0.92, 4.45, 9.11], [5.77, 2.45, 10.69], [10.46, 9.79, 5.95], [8.86, 7.49, 2.86], [1.21, 1.47, 7.33], [8.63, 4.05, 9.06], [1.24, 7.37, 0.6], [9.05, 1.28, 7.75], [2.74, 1.52, 4.55], [3.65, 10.24, 9.75], [6.13, 6.02, 4.14], [5.45, 7.31, 0.29], [5.77, 10.77, 6.1]], "O": [[1.83, 5.49, 7.39], [5.38, 9.28, 10.51], [2.75, 7.74, 4.51], [3.28, 1.19, 6.86], [7.33, 10.09, 4.76], [10.83, 8.26, 9.92], [4.42, 1.66, 9.34], [1.7, 5.44, 1.8], [3.11, 0.66, 0.66], [9.76, 0.78, 5.66], [2.04, 9.31, 10.94], [4.38, 9.35, 5.44], [7.48, 10.81, 7.69], [1.41, 8.49, 2.47], [3.64, 2.87, 3.01], [6.86, 0.6, 10.31], [0.84, 3.06, 10.77], [0.08, 0.13, 0.55], [1.47, 10.73, 5.9], [8.11, 9.32, 2.21], [9.13, 4.03, 1.03], [2.66, 8.78, 8.27], [7.72, 5.69, 2.86], [6.03, 3.89, 4.26], [1.33, 5.45, 4.77], [1.91, 0.47, 9.2], [5.14, 10.18, 8.19], [2.48, 3.04, 8.56], [7.3, 1.66, 4.37], [1.99, 6.11, 10.08], [5.05, 4.18, 8.13], [7.44, 6.71, 0.36], [3.56, 10.03, 2.75], [10.29, 6.07, 3.6], [10.62, 10.85, 8.05], [3.62, 3.51, 6.0], [4.02, 5.68, 3.81], [6.88, 4.12, 10.22], [0.93, 8.12, 6.15], [9.12, 2.07, 9.74], [1.21, 0.63, 3.3], [7.84, 7.39, 4.84], [6.6, 7.8, 7.24], [5.56, 7.99, 3.31], [9.19, 8.55, 7.06], [7.86, 6.06, 8.42], [8.0, 8.98, 9.74], [4.14, 6.58, 6.79], [10.2, 6.74, 1.12], [6.84, 5.36, 6.11], [8.06, 3.04, 7.3], [4.72, 6.69, 9.38], [3.64, 7.56, 1.47], [4.67, 0.92, 4.54], [9.24, 0.88, 2.69], [10.17, 8.75, 4.12], [0.1, 2.96, 2.46], [5.78, 1.87, 6.87], [1.05, 2.52, 5.29], [6.28, 0.36, 2.31], [10.11, 5.34, 9.6], [5.28, 5.5, 1.45], [10.82, 3.12, 7.68], [6.44, 2.92, 1.64], [3.83, 3.51, 0.28], [9.43, 3.48, 4.71], [9.6, 5.9, 6.47]], "Sn": [[5.89, 6.0, 7.88], [10.5, 1.8, 4.05], [0.7, 7.41, 4.23], [3.55, 4.6, 1.99], [2.9, 6.8, 8.49], [2.58, 2.17, 10.42], [1.74, 10.49, 1.72], [10.68, 4.89, 2.02], [5.59, 2.17, 3.3], [3.09, 5.36, 5.61], [7.23, 4.79, 1.16], [0.43, 10.12, 9.76], [7.55, 3.39, 5.44], [2.66, 9.19, 6.28]], "W": [[7.73, 10.79, 3.17], [8.26, 7.13, 6.58], [4.3, 2.6, 7.55], [3.83, 8.32, 3.12], [6.73, 10.13, 9.28]]}}, "density": {"method": "The volume that VASP's r²SCAN+rVV10 gave after the learned potential's quench.", "known_error": "It was 4% from the measured density (root mean square) in 45 oxide glasses and dense films.", "g_per_cm3": 6.93}, "thermal_conductivity": {"method": "Calculated by the harmonic theory of Allen and Feldman, in r²SCAN+rVV10 without spin, by our plane-wave PAW DFT code. That relaxed the cell's atoms again at its volume, to 0.003 eV/Å, and found its force constants by perturbation theory, at 500 eV and Γ. They were interpolated to 4×4×4 wavevectors, with the long-ranged forces of the Born charges. A mode's diffusivity sums its couplings to the others by the heat flux, and we gave that sum's delta function a Gaussian's standard deviation of 1 meV, which is four spacings of the lower half of the modes. The modes have Bose–Einstein statistics, and the structure is frozen at every temperature. Anharmonicity, the long free paths of sound waves, any electrons' heat and a film's interfaces are left out.", "known_error": "It usually reads low, and it failed its check on films. For about 55 bulk oxide glasses at room temperature, it gave a median 0.8 of the measured value, and 0.65 to 1.1 for eight in ten. About a quarter of those were measured as diffusivities, which we multiplied by our own heat capacities. For 19 oxide and nitride films the median was 0.8 too, but that range was 0.5 to 1.6, and it predicted the changes between one laboratory's films no better than assuming none. In–Zn and In–Ga–Zn oxides read 0.45 to 0.75, and no oxide of Hf or Zr could be checked. Other temperatures are nearly unchecked, and the cold values can be much lower still, as Si₃N₄'s was at 100 K.", "at_300_k_w_per_m_k": 0.703, "along_x_y_and_z_at_300_k_w_per_m_k": [0.737, 0.701, 0.672], "by_temperature_w_per_m_k": {"100 K": 0.391, "150 K": 0.515, "200 K": 0.601, "250 K": 0.661, "300 K": 0.703, "400 K": 0.755, "500 K": 0.784, "600 K": 0.801}}, "dielectric_response": {"method": "Perturbation theory in r²SCAN+rVV10 by our DFT code, on a shifted 2×2×2 mesh, with the ions' part from the harmonic modes at Γ. One soft mode can dominate that part in a cell.", "known_error": "These weren't themselves checked against measurements. In 356 oxide cells both constants were a median 2% above those of a method in VASP, whose static constant erred by about 25% against measured oxides. That one was 1.6 to 1.8 times too high for five of nine films with much La or Zr, and only 0.4 to 0.6 of the four highest measured constants, those of Nb₂O₅, SrTa₂O₆, LaLuO₃ and a bismuth borate.", "electronic_dielectric_constant": 4.34, "static_dielectric_constant": 14.5, "mean_born_charges_e": {"In": 3.51, "O": -2.09, "Sn": 4.03, "W": 5.52}}, "run_times": ["r²SCAN+rVV10 relaxation, perturbation theory with a field and Allen–Feldman sums in our DFT code (102 atoms): 599 s on 16 vCPUs (AMD EPYC)."]}